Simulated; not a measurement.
{"formula": "Pb2Br3F", "space_group": "C2/m", "property": "orbital make-up of the electronic states", "method": {"name": "r²SCAN+rVV10, with Löwdin's projections of the states", "program": "our DFT code", "known_error": "In our tests on 61 crystals, our DFT code and VASP agreed within 0.05 eV on a centre and 1 point on a share nine times in ten, but another choice of orbitals often changes a share by 10 to 60% of itself, and typically moves a centre by 0.1 eV, or by 0.3 for an early metal's d and 0.7 for a metal's p."}, "notes": ["Our DFT code projects the states on free atoms' orbitals, made orthogonal by Löwdin's method, and our own script averages over energy, so counts and shares are approximate.", "A shell's centre is the mean energy of the middle 80% of its filled states, over all its element's atoms, and its marks are the means around their 10% and 90% points. Its count includes its share of the bonds, so a formally empty shell has one too.", "What a shell has below the lowest energy that is counted, as in the 2s bands of N, O and F, is left out, so its count can be short.", "Energies are from the valence-band top, and states are counted down to −12 eV, or −17 for Pb 6s. A shell may have gaps between its marks, so its centre is a mean and needn't be a level. Weight in a distant band can pull a mark far out, and the centre too.", "The shares of the highest filled and the lowest empty state are means over any states that are degenerate with them. Those within 0.3 eV can differ, since a flatter band nearby can outweigh that state.", "The rest of the states lies in shells that aren't named, such as most elements' outer s, or in no orbital, as between the atoms.", "These states are calculated without spin–orbit coupling, which would split Br 4p and Pb 6p.", "The remaining notes are on the crystal's structure and ground state.", "Without spin–orbit coupling, the gap in r²SCAN+rVV10 of a halide of Tl or Pb is typically about 10% too narrow.", "With spin–orbit coupling a gap in r²SCAN+rVV10 is usually too narrow, so it needn't be nearer the real one than the gap without."], "structure": {"cell": {"a": 16.5, "b": 4.315, "c": 11.062, "beta": 115.45}, "sites": [["Pb", "4i", 0.1018, 0, 0.4411], ["Pb", "4i", 0.3653, 0, 0.1846], ["Br", "4i", 0.1522, 0, 1.0073], ["Br", "4i", 0.272, 0, 0.377], ["Br", "4i", 0.4447, 0, 0.7709], ["F", "4i", 0.0641, 0, 0.6439]], "relaxed_in": "r²SCAN+rVV10", "starting_structure": "a calculated one from the Alexandria database"}, "values": {"filled_shells": {"Pb 6s": {"electrons_per_atom": 2.0, "centre_eV": -6.21, "lower_mark_eV": -7.3, "upper_mark_eV": -0.6}, "Pb 6p": {"electrons_per_atom": 1.0, "centre_eV": -2.7, "lower_mark_eV": -4.0, "upper_mark_eV": -1.3}, "Br 4p": {"electrons_per_atom": 5.4, "centre_eV": -1.56, "lower_mark_eV": -3.3, "upper_mark_eV": -0.4}, "F 2p": {"electrons_per_atom": 5.6, "centre_eV": -3.5, "lower_mark_eV": -4.7, "upper_mark_eV": -2.0}}, "shares_within_0.3_eV_of_the_valence_band_top_percent": {"Br 4p": 79, "Pb 6s": 16, "F 2p": 3, "Pb 6p": 2, "the rest": 1}, "shares_within_0.3_eV_of_the_conduction_band_bottom_percent": {"Pb 6p": 76, "Br 4p": 9, "F 2p": 2, "Pb 6s": 2, "the rest": 10}, "shares_of_the_highest_filled_state_percent": {"Br 4p": 85, "Pb 6s": 14, "Pb 6p": 1, "the rest": 1}, "shares_of_the_lowest_empty_state_percent": {"Pb 6p": 77, "Br 4p": 7, "F 2p": 3, "Pb 6s": 1, "the rest": 12}}, "ground_state": {"method": "r²SCAN+rVV10", "program": "our DFT code", "energy_above_hull_meV_per_atom": 83, "magnetic_order": "none"}, "run_times": {"this_property": ["Our DFT code, r²SCAN+rVV10 single point with density of states (12 atoms, 6×6×6 k-mesh, 14×14×14 k-mesh for the density of states): 2.4 min on 16 vCPUs (Intel Xeon)."]}}